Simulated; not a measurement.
{"formula": "InV3O8", "space_group": "P1", "property": "surface energy and band edges", "of": {"face": "(1 0 0)", "terminations": ["O, with O at 0.43 Å and V at 0.59 Å beneath it as cut", "O, with O at 0.46 Å and In at 0.70 Å beneath it as cut"]}, "method": {"name": "r²SCAN+U (U = 1 eV on V) on a slab", "program": "dft"}, "notes": ["The cut breaks 7.3 V–O (1.72 to 1.99 Å) and 2.4 In–O (2.08 Å) bonds per nm², for the two new faces together.", "The slab's two sides differ, so its energy and stress are their means, and any pair of numbers is in the order of the terminations.", "In the slab, the orbitals that have a U started from the crystal's own filling. The free atoms were slightly shaken. The outer ions' other fillings weren't searched, and one may lie lower.", "The slab is bare and stoichiometric. A learned potential (PET-OMat) chose its cut and starting positions, from which r²SCAN+U relaxed it, with its middle held.", "The remaining notes are on the crystal's structure and ground state.", "r²SCAN+U can choose the wrong magnetic order, or give one to a crystal that really has none.", "A U can give moments to a compound with one d electron that really has none, as it does the metal SrVO₃, and VO₂, whose ions really pair."], "caution": "Some of these results are doubtful; see the notes after them.", "structure": {"cell": {"a": 3.83, "b": 6.372, "c": 6.669, "alpha": 73.95, "beta": 89.73, "gamma": 72.76}, "sites": [["In", "1a", 0, 0, 0], ["V", "1a", 0.6109, 0.7723, 0.4014], ["V", "1a", 0.6499, 0.596, 0.9682], ["V", "1a", 0.9169, 0.167, 0.4214], ["O", "1a", 0.0674, 0.8628, 0.3628], ["O", "1a", 0.1934, 0.6276, 0.997], ["O", "1a", 0.4476, 0.1055, 0.3828], ["O", "1a", 0.565, 0.8722, 0.0656], ["O", "1a", 0.6637, 0.6689, 0.7095], ["O", "1a", 0.7458, 0.5009, 0.3748], ["O", "1a", 0.8506, 0.304, 0.0768], ["O", "1a", 0.9428, 0.1143, 0.6791]], "relaxed_in": "r²SCAN+U (U = 1 eV on V)", "starting_structure": "a calculated one from the Alexandria database", "slab": {"atoms": 72, "thickness_A": 10.9, "surface_cell": {"a": 7.85, "b": 10.42, "gamma": 92.7}}}, "values": {"mean_surface_energy_J_per_m2": null, "ionisation_energy_eV": null, "electron_affinity_eV": null}, "ground_state": {"method": "r²SCAN+U", "program": "dft", "energy_above_hull_meV_per_atom": 88, "magnetic_order": "ferromagnetic", "kind_of_order_is_decided_in_this_method": false}, "notes_on_the_results": {"notes": ["Those differ slightly, which adds to the error of any difference between the runs, and can by itself fail a check.", "The slab, or the cell that it's set against, may not have kept the crystal's state of spins and orbitals. So its figures are unreliable, and none is given as a value.", "The remaining notes are on the crystal's structure and ground state.", "The crystal's relaxation began in space group Cm with 12 atoms in the primitive cell, and didn't keep that symmetry."], "on_the_method": {"known_error": "None applies, since it gives no value."}}, "run_times": {"this_property": ["The learned potential PET-OMat, first guess at the structure, which DFT may not use (24 atoms): 20 s on 4 vCPUs (AMD EPYC).", "The learned potential PET-OMat, screening and relaxations of candidate slabs, 6 runs: from 1.9 min (at most 96 atoms, 1 face) to 8.5 min (at most 96 atoms, 12 faces) on 16 vCPUs, summing to 26 min.", "r²SCAN+U single point, 21 runs (spin-polarised): from 15 s (24 atoms, 48 k-points) to 21 min (96 atoms, 56 k-points, cell with vacuum) on 16 vCPUs, summing to 77 min.", "r²SCAN+U single point, 2 runs (120 atoms, spin-polarised, cell with vacuum): 13 min (45 k-points) and 62 min (42 k-points) on 32 vCPUs.", "r²SCAN+U single point, 3 runs (spin-polarised, cell with vacuum): from 8.3 min (72 atoms, 9 k-points) to 86 min (120 atoms, 6 k-points) on 16 vCPUs (AMD EPYC), summing to 3.0 h.", "r²SCAN+U single point, 2 runs (spin-polarised, cell with vacuum): 45 min (72 atoms, 64 k-points) and 3.2 h (120 atoms, 42 k-points) on 32 vCPUs.", "r²SCAN+U relaxation in a fixed cell, 7 runs (spin-polarised): from 35 s (24 atoms, 42 k-points, 7 steps) to 8.4 min (72 atoms, 6 k-points, cell with vacuum, 27 steps) on 16 vCPUs (AMD EPYC), summing to 24 min.", "r²SCAN+U single point with band energies (72 atoms, 64 k-points, bands at 20 k-points, spin-polarised, cell with vacuum): 6.8 min on 16 vCPUs (AMD EPYC).", "r²SCAN+U single point with band energies (12 atoms, 64 k-points, bands at 1 k-point, spin-polarised): 23 s on 4 vCPUs (AMD EPYC).", "HSE06 single point with band energies (12 atoms, 64 k-points, bands at 2 k-points, spin-polarised): 53 s on 16 vCPUs (AMD EPYC).", "HSE06 single point (48 atoms, 9 k-points, spin-polarised, cell with vacuum): 68 min on 16 vCPUs (AMD EPYC).", "Together these used 268 vCPU-hours.", "These runs were for 6 cuts of its faces together."]}}